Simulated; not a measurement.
{"formula": "EuPd2", "space_group": "Fd-3m", "property": "relaxed structure and formation energy", "method": {"name": "r²SCAN", "program": "dft", "known_error": "On alloys and other crystals with few anions or none in our tests, it missed measured formation enthalpies by 0.05 eV per atom and volumes by 1.5% on average. Its competing phases and elements may have used one too. Put on one zero, their energies agreed within 0.13 meV per atom in nine of ten, but about one magnetic run in fifty ended in another state."}, "notes": ["A learned potential took the relaxation's first steps, and DFT finished it. No distortion of lower symmetry was looked for, except any that an order of spins or orbitals brings, so the crystal may be unstable against one.", "The hull is built from a list of measured and predicted phases of these elements, in the same method. Most of those were relaxed by a learned potential and then loosely by DFT, which in a few left the potential's cell as it was.", "In our tests the cohesive energies of 22 transition metals missed by 0.4 eV per atom on average, and a compound carries its elements' errors in proportion.", "The states at the Fermi level are averaged over about 0.1 eV.", "r²SCAN puts Eu's filled 4f levels too high, which narrows the gap of a compound of divalent Eu or closes it, and its volume can be 5% too small.", "r²SCAN can choose the wrong magnetic order in a metal."], "values": {"formation_energy_eV_per_atom": -0.749, "energy_above_hull_meV_per_atom": 0, "cohesive_energy_eV_per_atom": 4.21, "band_gap_eV": 0.0, "states_at_fermi_level_per_eV_per_atom": 0.62, "unenhanced_sommerfeld_coefficient_mJ_per_K2_per_mol_of_atoms": 1.46, "density_g_per_cm3": 10.36, "volume_Å3_per_atom": 19.49, "magnetic_order": "ferromagnetic", "kind_of_order_is_decided_in_this_method": true, "net_moment_μB_per_formula_unit": 7.06, "dimensions_of_bonding": 3, "is_polar": false, "nearest_neighbours_Å": {"Pd–Pd": 2.74, "Eu–Pd": 3.22}, "neighbours": {"Eu": "12 Pd at 3.22 Å and 4 Eu at 3.36 Å", "Pd": "6 Pd at 2.74 Å and 6 Eu at 3.22 Å [icosahedron]"}, "lowest_mixture_of_other_formulas": [{"formula": "Eu2Pd3", "space_group": "Cmce", "share_of_atoms": 0.556, "formation_energy_eV_per_atom": -0.717, "structure_is_from": "OQMD"}, {"formula": "EuPd3", "space_group": "R-3m", "share_of_atoms": 0.444, "formation_energy_eV_per_atom": -0.614, "structure_is_by_analogy": true}], "energy_above_that_mixture_meV_per_atom": -78}, "measured": ["The measured magnetic order is ferromagnetic, by magnetisation measurements, on a single crystal, at low temperature (Nakamura et al., Journal of the Physical Society of Japan, 2016).", "The measured net moment is 7 μB per formula unit, by magnetisation measurements, on a single crystal (Nakamura et al., Journal of the Physical Society of Japan, 2016).", "The measured Curie temperature is 74 K, by resistivity, heat capacity and magnetisation, on a single crystal (Nakamura et al., Journal of the Physical Society of Japan, 2016).", "A real order can be non-collinear, or repeat over a longer distance than any of the few arrangements that are calculated.", "A measured moment includes the orbital part, which a calculation without spin–orbit coupling leaves out.", "Measured: net moment 2.33 μB/atom (by magnetisation measurements, on a single crystal)."], "structure": {"origin_choice": 2, "cell": {"a": 7.762}, "sites": [["Eu", "8a", 0.125, 0.125, 0.125], ["Pd", "16d", 0.5, 0.5, 0.5]], "relaxed_in": "r²SCAN", "before_relaxation": {"source": "a calculated one from the Materials Project", "space_group": "Fd-3m", "origin_choice": 2, "cell": {"a": 7.771}, "sites": [["Eu", "8a", 0.125, 0.125, 0.125], ["Pd", "16d", 0.5, 0.5, 0.5]]}}, "notes_on_the_results": {"notes": ["The formation energy is relative to distorted bcc Eu (antiferromagnetic in r²SCAN) and fcc Pd (ferromagnetic in r²SCAN, unlike the real metal; the moments lower it by about 10 meV per atom).", "Learned potentials relaxed some other structures of this formula and put them higher, and DFT didn't calculate them. The nearest is in space group I4/mmm, and is estimated to lie about 340 meV per atom higher.", "The relaxed crystal is itself among the listed phases, one from the Materials Project, and the Materials Project or the COD lists a sample in its space group."]}, "run_times": {"relaxation_and_ground_state": ["r²SCAN single point, 6 runs (6 atoms, spin-polarised): from 6 s (4×4×4 k-mesh) to 13 s (9×9×9 k-mesh) on 4 vCPUs (AMD EPYC), summing to 57 s.", "r²SCAN single point, 5 runs (spin-polarised): from 8 s (12 atoms, 256 k-points, light settings) to 33 s (24 atoms, 108 k-points, light settings) on 16 vCPUs (AMD EPYC), summing to 92 s.", "r²SCAN relaxation (6 atoms, 7×7×7 k-mesh, spin-polarised, 5 steps): 12 s on 4 vCPUs (AMD EPYC).", "r²SCAN relaxation (12 atoms, 500 k-points, spin-polarised, 4 steps): 24 s on 16 vCPUs (AMD EPYC).", "r²SCAN single point with band energies (6 atoms, 9×9×9 k-mesh, bands at 72 k-points, spin-polarised): 17 s on 4 vCPUs (AMD EPYC).", "Together these used 37 vCPU-minutes."]}}